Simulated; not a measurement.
{"material": "amorphous Sr₀.₇Y₀.₃O₁.₁₅ on Ge", "family": "amorphous insulators on silicon, germanium and other cubic channels", "design": {"channel": "Ge", "host": "Sr", "guest": "Y", "share": 0.3, "nitrogen": 0}, "what": "one periodic stack of amorphous Sr₀.₇Y₀.₃O₁.₁₅ and Ge(001), with two interfaces", "formula": "Sr42Y18Ge88O85", "method": "A stack is periodic, with two abrupt interfaces on Ge(001), and has no native oxide, interlayer, hydrogen or fixed charge. The insulator has just enough extra anions to take the electrons of the faces' cut bonds. The insulator was melted and quenched between the faces by the learned potential PET-MAD, with every mass set to 25 u, under restraints that keep the channel whole, its back bonds free of anions, the anions apart and the film unpolarised. Then r²SCAN relaxed it for up to about eight steps at one k-point, with the channel's inner planes held, and lined up the two sides by the potentials at their atoms. The insulator's edges are medians over 6 cells of the glass alone, which PET-MAD quenched and r²SCAN relaxed. They are from PBE0 with 1/ε∞ of exact exchange, in one snapshot of PET-MAD's zero-point and 300 K vibrations. The channel's edges are HSE06's at r²SCAN's lattice, with the valence edge raised as spin–orbit coupling raises r²SCAN's. The code is our DFT code, but for the channel's lattice and spin–orbit shift and the glass's ε∞, which are VASP's.", "check_against_measurements": {"summary": "This method failed its check, against internal photoemission from one group on 12 channels and photoemission from seven groups on silicon. Between channels, a change in the insulator's conduction edge over the channel's valence edge was 0.68 eV off (root mean square), where 0.5 was allowed and predicting no change gives 0.70. A change of insulator was 0.69 eV off for electrons, against 0.64, and 0.87 for holes, against 0.92. Without silica, both were about twice as far off as predicting no change. Against internal photoemission, the conduction edges of insulators other than silica lay 0.5 eV too low on silicon, on average, and 0.5 eV too high on germanium. Barriers for holes were 0.7 eV too high on average, and Al₂O₃'s and HfO₂'s on silicon 0.9 to 2.3 eV too high. Nine of the alloy channels weren't compared, SiGe among them. The channel's gap, which the barrier for electrons subtracts, is unchecked, as are the density, the permittivity and the bonds.", "properties": {}}, "caveats": ["The potential feels no long-range field, and it sets where the ions near the interface end up, and so the interface's dipole. Melting eight pairs again in r²SCAN moved their mean barriers by up to 0.7 eV, and the standard errors leave that out.", "A stack has a gap if r²SCAN gives it over 0.3 eV at its one k-point. The others are averaged in, and the mean is unsound if they are the majority.", "By our own rule, a cell is partly crystallised if its cations' strongest Bragg peak is over half a perfect crystal's. Glassy ones have 0.15 to 0.4 of it, and some lie between.", "The hybrid's gaps of these glasses can miss those of real films by about 2 eV either way. Silica's is 9.9 eV against a measured 8.9 (Afanas'ev and Stesmans, 2000)."], "this_stack": {"electron_barrier_ev": 2.064, "hole_barrier_ev": 1.989, "r2scan_gap_at_one_k_point_ev": 0.817}, "mean_of_all_stacks": {"electron_barrier_ev": 2.061, "hole_barrier_ev": 1.992, "percent_with_a_gap": 100.0}, "partly_crystallised": false, "strongest_bragg_peak_of_the_cations": 0.337, "mean_atom_of_the_channel_faces": {"bonds_to_insulator_anions": 2.0, "bonds_to_insulator_cations": 0.0, "bonds_along_the_face": 0.0, "share_with_under_four_bonds": 0.0}, "largest_force_left_ev_angstrom": 0.098, "quench_ps": 14.1, "structure_from_learned_potential": {"lattice_angstrom": [[11.361, 0.0, 0.0], [0.0, 11.361, 0.0], [0.0, 0.0, 36.822]], "sites_fractional": [["Ge", 0.975, 0.9643, 0.3931], ["Ge", 0.2707, 0.2524, 0.3835], ["Ge", 0.0198, 0.5196, 0.3906], ["Ge", 0.2256, 0.7318, 0.3895], ["Ge", 0.5239, 0.0154, 0.3879], ["Ge", 0.7288, 0.2302, 0.3887], ["Ge", 0.4821, 0.4727, 0.387], ["Ge", 0.765, 0.7598, 0.3852], ["Ge", 0.126, 0.3762, 0.3501], ["Ge", 0.3797, 0.1143, 0.3466], ["Ge", 0.1176, 0.8692, 0.35], ["Ge", 0.3708, 0.6235, 0.3506], ["Ge", 0.6273, 0.3727, 0.3477], ["Ge", 0.8737, 0.1144, 0.352], ["Ge", 0.6326, 0.8788, 0.3476], ["Ge", 0.8823, 0.6235, 0.3486], ["Ge", 0.9981, 0.248, 0.3119], ["Ge", 0.2453, 0.9943, 0.3103], ["Ge", 0.9992, 0.7488, 0.3087], ["Ge", 0.2497, 0.4992, 0.3098], ["Ge", 0.5007, 0.2478, 0.3088], ["Ge", 0.7525, 0.0019, 0.3086], ["Ge", 0.4995, 0.7499, 0.3112], ["Ge", 0.7525, 0.501, 0.3101], ["Ge", 0.125, 0.125, 0.27], ["Ge", 0.375, 0.375, 0.27], ["Ge", 0.125, 0.625, 0.27], ["Ge", 0.375, 0.875, 0.27], ["Ge", 0.625, 0.125, 0.27], ["Ge", 0.875, 0.375, 0.27], ["Ge", 0.625, 0.625, 0.27], ["Ge", 0.875, 0.875, 0.27], ["Ge", 0.0, 0.0, 0.2314], ["Ge", 0.25, 0.25, 0.2314], ["Ge", 0.0, 0.5, 0.2314], ["Ge", 0.25, 0.75, 0.2314], ["Ge", 0.5, 0.0, 0.2314], ["Ge", 0.75, 0.25, 0.2314], ["Ge", 0.5, 0.5, 0.2314], ["Ge", 0.75, 0.75, 0.2314], ["Ge", 0.125, 0.375, 0.1928], ["Ge", 0.375, 0.125, 0.1928], ["Ge", 0.125, 0.875, 0.1928], ["Ge", 0.375, 0.625, 0.1928], ["Ge", 0.625, 0.375, 0.1928], ["Ge", 0.875, 0.125, 0.1928], ["Ge", 0.625, 0.875, 0.1928], ["Ge", 0.875, 0.625, 0.1928], ["Ge", 0.0, 0.25, 0.1543], ["Ge", 0.25, 0.0, 0.1543], ["Ge", 0.0, 0.75, 0.1543], ["Ge", 0.25, 0.5, 0.1543], ["Ge", 0.5, 0.25, 0.1543], ["Ge", 0.75, 0.0, 0.1543], ["Ge", 0.5, 0.75, 0.1543], ["Ge", 0.75, 0.5, 0.1543], ["Ge", 0.125, 0.125, 0.1157], ["Ge", 0.375, 0.375, 0.1157], ["Ge", 0.125, 0.625, 0.1157], ["Ge", 0.375, 0.875, 0.1157], ["Ge", 0.625, 0.125, 0.1157], ["Ge", 0.875, 0.375, 0.1157], ["Ge", 0.625, 0.625, 0.1157], ["Ge", 0.875, 0.875, 0.1157], ["Ge", 0.999, 0.0035, 0.0757], ["Ge", 0.2481, 0.2524, 0.075], ["Ge", 0.0019, 0.5004, 0.0765], ["Ge", 0.2521, 0.7497, 0.0774], ["Ge", 0.5, 0.001, 0.0761], ["Ge", 0.7488, 0.2533, 0.0771], ["Ge", 0.4983, 0.5049, 0.0755], ["Ge", 0.7485, 0.7527, 0.0752], ["Ge", 0.1249, 0.3804, 0.0354], ["Ge", 0.3767, 0.1278, 0.0373], ["Ge", 0.1304, 0.876, 0.0396], ["Ge", 0.3774, 0.6345, 0.036], ["Ge", 0.6276, 0.3816, 0.038], ["Ge", 0.8773, 0.1371, 0.0376], ["Ge", 0.6243, 0.8795, 0.0354], ["Ge", 0.8823, 0.6306, 0.0382], ["Ge", 0.9783, 0.2795, 0.996], ["Ge", 0.2655, 0.9846, 0.0004], ["Ge", 0.026, 0.7399, 1.0], ["Ge", 0.2395, 0.5226, 0.998], ["Ge", 0.5188, 0.2417, 0.9998], ["Ge", 0.7349, 0.0309, 0.0004], ["Ge", 0.4791, 0.7785, 0.9945], ["Ge", 0.7704, 0.4927, 0.0008], ["O", 0.9943, 0.466, 0.7445], ["Sr", 0.1639, 0.5855, 0.7547], ["Sr", 0.5135, 0.5758, 0.7561], ["Sr", 0.7497, 0.5046, 0.4517], ["Y", 0.6013, 0.8689, 0.7738], ["O", 0.0268, 0.4568, 0.6204], ["O", 0.4815, 0.2855, 0.9552], ["Sr", 0.1186, 0.2814, 0.7586], ["Sr", 0.7645, 0.7743, 0.9477], ["O", 0.6545, 0.4054, 0.6104], ["Y", 0.5531, 0.9748, 0.4865], ["O", 0.7359, 0.957, 0.7418], ["O", 0.8764, 0.959, 0.5502], ["O", 0.549, 0.9715, 0.5469], ["Sr", 0.516, 0.4969, 0.9353], ["Sr", 0.5156, 0.9213, 0.6119], ["Sr", 0.018, 0.242, 0.4342], ["O", 0.5896, 0.1802, 0.7211], ["O", 0.7903, 0.9906, 0.958], ["Sr", 0.0352, 0.4364, 0.5254], ["Y", 0.9343, 0.181, 0.8481], ["O", 0.1283, 0.6208, 0.4069], ["Sr", 0.4294, 0.0943, 0.8313], ["O", 0.0595, 0.1245, 0.6133], ["O", 0.3074, 0.2215, 0.8771], ["O", 0.1557, 0.4377, 0.8021], ["O", 0.184, 0.5821, 0.5518], ["O", 0.1296, 0.6307, 0.9836], ["Sr", 0.5243, 0.5947, 0.617], ["Sr", 0.7012, 0.6798, 0.8372], ["O", 0.1365, 0.3095, 0.689], ["Sr", 0.9198, 0.9405, 0.7693], ["Y", 0.4978, 0.2736, 0.4513], ["Sr", 0.8534, 0.311, 0.6104], ["O", 0.5284, 0.8247, 0.8357], ["Sr", 0.2108, 0.9505, 0.6169], ["Sr", 0.6599, 0.1985, 0.9152], ["O", 0.3544, 0.7762, 0.6029], ["O", 0.8445, 0.8633, 0.6621], ["O", 0.2036, 0.5065, 0.8752], ["O", 0.1518, 0.6064, 0.6825], ["O", 0.5168, 0.5938, 0.6855], ["O", 0.8224, 0.4946, 0.8229], ["O", 0.9915, 0.3434, 0.8762], ["Sr", 0.2643, 0.7845, 0.5398], ["O", 0.615, 0.3432, 0.489], ["O", 0.6533, 0.4034, 0.8928], ["Sr", 0.3357, 0.4003, 0.8339], ["O", 0.862, 0.8624, 0.4096], ["O", 0.721, 0.0715, 0.4943], ["O", 0.0732, 0.7774, 0.6153], ["Y", 0.5748, 0.7527, 0.5378], ["Y", 0.7144, 0.9735, 0.8544], ["Sr", 0.4879, 0.7227, 0.4429], ["O", 0.9761, 0.6371, 0.8821], ["Sr", 0.9981, 0.0154, 0.9395], ["O", 0.87, 0.3872, 0.9796], ["O", 0.719, 0.5577, 0.9605], ["Y", 0.7179, 0.0598, 0.5587], ["O", 0.2535, 0.9317, 0.6813], ["Y", 0.8148, 0.5241, 0.7594], ["Sr", 0.8486, 0.4697, 0.9099], ["O", 0.6746, 0.8093, 0.4918], ["Y", 0.9883, 0.4483, 0.6836], ["O", 0.1324, 0.7745, 0.7946], ["Sr", 0.6648, 0.3817, 0.6878], ["O", 0.0457, 0.9777, 0.7222], ["O", 0.764, 0.2425, 0.5533], ["O", 0.2232, 0.1883, 0.4239], ["O", 0.4586, 0.2965, 0.6677], ["O", 0.6962, 0.6891, 0.7647], ["O", 0.5429, 0.9068, 0.6776], ["Sr", 0.7062, 0.7349, 0.6925], ["O", 0.203, 0.0412, 0.9611], ["Y", 0.4965, 0.8397, 0.8952], ["O", 0.3736, 0.1082, 0.6137], ["O", 0.0235, 0.2276, 0.9542], ["O", 0.5065, 0.2744, 0.8108], ["O", 0.3863, 0.3488, 0.4013], ["Sr", 0.8668, 0.8147, 0.5999], ["O", 0.7865, 0.28, 0.4303], ["O", 0.9628, 0.4606, 0.4304], ["O", 0.5981, 0.1497, 0.4073], ["O", 0.5166, 0.5378, 0.8274], ["Sr", 0.7254, 0.165, 0.7713], ["O", 0.7476, 0.1839, 0.8536], ["O", 0.021, 0.0146, 0.4359], ["O", 0.3225, 0.1373, 0.7609], ["Sr", 0.371, 0.1127, 0.9266], ["O", 0.8134, 0.8541, 0.8211], ["Y", 0.4582, 0.2727, 0.7536], ["O", 0.4176, 0.7864, 0.7574], ["Sr", 0.3566, 0.1364, 0.5435], ["O", 0.4749, 0.3112, 0.5605], ["Sr", 0.0015, 0.8202, 0.8489], ["Sr", 0.3879, 0.7702, 0.6871], ["Sr", 0.8551, 0.9107, 0.4826], ["Sr", 0.0184, 0.1314, 0.6781], ["Y", 0.5244, 0.2472, 0.6148], ["Sr", 0.325, 0.4493, 0.6827], ["Sr", 0.2545, 0.9952, 0.4573], ["O", 0.3813, 0.8948, 0.9797], ["Y", 0.0348, 0.4952, 0.843], ["Sr", 0.0433, 0.1044, 0.546], ["O", 0.6533, 0.7578, 0.5924], ["O", 0.3196, 0.483, 0.6138], ["Y", 0.3354, 0.455, 0.5561], ["O", 0.6134, 0.0279, 0.8066], ["O", 0.2065, 0.3091, 0.5518], ["O", 0.5341, 0.0303, 0.8926], ["O", 0.6291, 0.1377, 0.9842], ["Sr", 0.1757, 0.6641, 0.9156], ["O", 0.4914, 0.9402, 0.4278], ["O", 0.6658, 0.402, 0.7614], ["Sr", 0.042, 0.8093, 0.6807], ["O", 0.6585, 0.1036, 0.6163], ["Y", 0.1568, 0.6058, 0.614], ["O", 0.9836, 0.2431, 0.4967], ["O", 0.2924, 0.4885, 0.9547], ["O", 0.5263, 0.7293, 0.9514], ["O", 0.8149, 0.5474, 0.6985], ["O", 0.2821, 0.7966, 0.4281], ["O", 0.9493, 0.1546, 0.7907], ["Sr", 0.4099, 0.0888, 0.6854], ["Sr", 0.174, 0.3374, 0.9135], ["O", 0.8643, 0.2865, 0.6751], ["O", 0.4281, 0.1285, 0.4801], ["Y", 0.6457, 0.3922, 0.8315], ["Y", 0.793, 0.2535, 0.4943], ["O", 0.3527, 0.4361, 0.7486], ["O", 0.6904, 0.8092, 0.8914], ["O", 0.9393, 0.0124, 0.8761], ["O", 0.6904, 0.6815, 0.4179], ["Y", 0.641, 0.4136, 0.5463], ["Sr", 0.3449, 0.7252, 0.8233], ["Sr", 0.1919, 0.2854, 0.6186], ["O", 0.9828, 0.8011, 0.9587], ["Sr", 0.23, 0.9416, 0.7497], ["O", 0.8149, 0.4542, 0.5151], ["O", 0.5291, 0.4912, 0.4322], ["O", 0.4303, 0.811, 0.5003], ["Sr", 0.7157, 0.0327, 0.6806], ["O", 0.5124, 0.5653, 0.5468], ["O", 0.3129, 0.7949, 0.8844], ["O", 0.2058, 0.987, 0.527]]}, "structure_after_r2scan": {"lattice_angstrom": [[11.361, 0.0, 0.0], [0.0, 11.361, 0.0], [0.0, 0.0, 36.822]], "sites_fractional": [["Ge", 0.9791, 0.975, 0.389], ["Ge", 0.2686, 0.2628, 0.3831], ["Ge", 0.0154, 0.5216, 0.3871], ["Ge", 0.225, 0.7312, 0.3862], ["Ge", 0.5199, 0.0164, 0.3869], ["Ge", 0.7239, 0.2302, 0.3881], ["Ge", 0.4841, 0.4813, 0.3836], ["Ge", 0.7694, 0.7675, 0.3866], ["Ge", 0.1227, 0.3782, 0.3483], ["Ge", 0.3743, 0.1177, 0.347], ["Ge", 0.1178, 0.8709, 0.348], ["Ge", 0.3698, 0.6257, 0.3481], ["Ge", 0.6277, 0.3743, 0.3469], ["Ge", 0.8685, 0.118, 0.3503], ["Ge", 0.6319, 0.8797, 0.348], ["Ge", 0.8777, 0.6287, 0.3476], ["Ge", 0.9968, 0.2481, 0.3106], ["Ge", 0.2459, 0.9959, 0.3091], ["Ge", 0.9987, 0.7496, 0.3076], ["Ge", 0.2495, 0.4991, 0.3085], ["Ge", 0.5, 0.2475, 0.3088], ["Ge", 0.7511, 0.0003, 0.3077], ["Ge", 0.5004, 0.7513, 0.3101], ["Ge", 0.7523, 0.5017, 0.3091], ["Ge", 0.125, 0.125, 0.27], ["Ge", 0.375, 0.375, 0.27], ["Ge", 0.125, 0.625, 0.27], ["Ge", 0.375, 0.875, 0.27], ["Ge", 0.625, 0.125, 0.27], ["Ge", 0.875, 0.375, 0.27], ["Ge", 0.625, 0.625, 0.27], ["Ge", 0.875, 0.875, 0.27], ["Ge", 0.0, 0.0, 0.2314], ["Ge", 0.25, 0.25, 0.2314], ["Ge", 0.0, 0.5, 0.2314], ["Ge", 0.25, 0.75, 0.2314], ["Ge", 0.5, 0.0, 0.2314], ["Ge", 0.75, 0.25, 0.2314], ["Ge", 0.5, 0.5, 0.2314], ["Ge", 0.75, 0.75, 0.2314], ["Ge", 0.125, 0.375, 0.1928], ["Ge", 0.375, 0.125, 0.1928], ["Ge", 0.125, 0.875, 0.1928], ["Ge", 0.375, 0.625, 0.1928], ["Ge", 0.625, 0.375, 0.1928], ["Ge", 0.875, 0.125, 0.1928], ["Ge", 0.625, 0.875, 0.1928], ["Ge", 0.875, 0.625, 0.1928], ["Ge", 0.0, 0.25, 0.1543], ["Ge", 0.25, 0.0, 0.1543], ["Ge", 0.0, 0.75, 0.1543], ["Ge", 0.25, 0.5, 0.1543], ["Ge", 0.5, 0.25, 0.1543], ["Ge", 0.75, 0.0, 0.1543], ["Ge", 0.5, 0.75, 0.1543], ["Ge", 0.75, 0.5, 0.1543], ["Ge", 0.125, 0.125, 0.1157], ["Ge", 0.375, 0.375, 0.1157], ["Ge", 0.125, 0.625, 0.1157], ["Ge", 0.375, 0.875, 0.1157], ["Ge", 0.625, 0.125, 0.1157], ["Ge", 0.875, 0.375, 0.1157], ["Ge", 0.625, 0.625, 0.1157], ["Ge", 0.875, 0.875, 0.1157], ["Ge", 0.9991, 0.0023, 0.0763], ["Ge", 0.248, 0.2512, 0.0756], ["Ge", 0.0013, 0.4999, 0.0767], ["Ge", 0.2517, 0.7478, 0.0777], ["Ge", 0.5, 0.9996, 0.0767], ["Ge", 0.7495, 0.2511, 0.0777], ["Ge", 0.4988, 0.5029, 0.0761], ["Ge", 0.7484, 0.7514, 0.0758], ["Ge", 0.1219, 0.3761, 0.0357], ["Ge", 0.3741, 0.1235, 0.0379], ["Ge", 0.1261, 0.8715, 0.0401], ["Ge", 0.374, 0.6279, 0.0363], ["Ge", 0.6261, 0.3769, 0.0388], ["Ge", 0.8741, 0.1312, 0.0378], ["Ge", 0.6222, 0.8757, 0.036], ["Ge", 0.8776, 0.6266, 0.0381], ["Ge", 0.9738, 0.2742, 0.9969], ["Ge", 0.2638, 0.9778, 0.0016], ["Ge", 0.0214, 0.7349, 0.0002], ["Ge", 0.2336, 0.5178, 0.9979], ["Ge", 0.5185, 0.235, 0.0012], ["Ge", 0.7325, 0.0239, 0.0001], ["Ge", 0.4754, 0.7726, 0.996], ["Ge", 0.7665, 0.4862, 0.0007], ["O", 0.9672, 0.4499, 0.7436], ["Sr", 0.141, 0.5631, 0.7552], ["Sr", 0.494, 0.5728, 0.755], ["Sr", 0.7438, 0.5011, 0.4493], ["Y", 0.5813, 0.8677, 0.7733], ["O", 0.9888, 0.434, 0.6168], ["O", 0.4758, 0.2827, 0.9576], ["Sr", 0.0849, 0.2604, 0.7586], ["Sr", 0.7588, 0.7638, 0.9464], ["O", 0.6256, 0.3976, 0.6076], ["Y", 0.5271, 0.9697, 0.4886], ["O", 0.7146, 0.961, 0.7421], ["O", 0.8513, 0.9434, 0.5491], ["O", 0.5241, 0.9792, 0.5482], ["Sr", 0.5026, 0.4908, 0.9361], ["Sr", 0.4992, 0.9229, 0.613], ["Sr", 0.0212, 0.2507, 0.4376], ["O", 0.5575, 0.1789, 0.7216], ["O", 0.7867, 0.979, 0.9583], ["Sr", 0.9969, 0.4163, 0.5351], ["Y", 0.9323, 0.1574, 0.8499], ["O", 0.1241, 0.6227, 0.4027], ["Sr", 0.3986, 0.0935, 0.8323], ["O", 0.0473, 0.0993, 0.6126], ["O", 0.2923, 0.2261, 0.8783], ["O", 0.1279, 0.416, 0.802], ["O", 0.1491, 0.5667, 0.5519], ["O", 0.1245, 0.6257, 0.9843], ["Sr", 0.5074, 0.5793, 0.6168], ["Sr", 0.697, 0.681, 0.8375], ["O", 0.1086, 0.293, 0.6874], ["Sr", 0.8976, 0.9353, 0.7689], ["Y", 0.4628, 0.2587, 0.4494], ["Sr", 0.8124, 0.2939, 0.6115], ["O", 0.5181, 0.8232, 0.8361], ["Sr", 0.1954, 0.9343, 0.6136], ["Sr", 0.6439, 0.1901, 0.9155], ["O", 0.3583, 0.788, 0.5845], ["O", 0.8302, 0.8614, 0.663], ["O", 0.1734, 0.5006, 0.8743], ["O", 0.111, 0.5813, 0.6791], ["O", 0.4948, 0.5868, 0.6846], ["O", 0.7986, 0.4908, 0.821], ["O", 0.9682, 0.332, 0.8755], ["Sr", 0.2214, 0.7738, 0.5347], ["O", 0.5854, 0.3277, 0.485], ["O", 0.6306, 0.3964, 0.8905], ["Sr", 0.3078, 0.3962, 0.8348], ["O", 0.8693, 0.8743, 0.407], ["O", 0.702, 0.0586, 0.4938], ["O", 0.0551, 0.7627, 0.614], ["Y", 0.5161, 0.7535, 0.5439], ["Y", 0.6747, 0.9628, 0.8535], ["Sr", 0.4882, 0.7252, 0.4454], ["O", 0.9452, 0.6282, 0.8808], ["Sr", 0.999, 0.0074, 0.9399], ["O", 0.8673, 0.3821, 0.98], ["O", 0.7094, 0.5463, 0.9605], ["Y", 0.6976, 0.053, 0.5574], ["O", 0.2352, 0.9128, 0.6787], ["Y", 0.7913, 0.516, 0.7582], ["Sr", 0.8269, 0.4588, 0.9082], ["O", 0.63, 0.7992, 0.496], ["Y", 0.9601, 0.4306, 0.6834], ["O", 0.1252, 0.7581, 0.7932], ["Sr", 0.6338, 0.3701, 0.6889], ["O", 0.032, 0.9699, 0.7231], ["O", 0.7405, 0.2363, 0.5512], ["O", 0.2396, 0.2156, 0.4274], ["O", 0.4313, 0.2911, 0.6647], ["O", 0.6812, 0.6876, 0.7631], ["O", 0.5238, 0.9062, 0.6786], ["Sr", 0.691, 0.7273, 0.6914], ["O", 0.1993, 0.0323, 0.9627], ["Y", 0.4782, 0.8308, 0.8981], ["O", 0.3519, 0.1004, 0.614], ["O", 0.0198, 0.22, 0.9557], ["O", 0.4821, 0.2737, 0.8124], ["O", 0.3879, 0.3603, 0.3971], ["Sr", 0.843, 0.8064, 0.6001], ["O", 0.7878, 0.2747, 0.429], ["O", 0.954, 0.4617, 0.4258], ["O", 0.5896, 0.1535, 0.4051], ["O", 0.4895, 0.5422, 0.8249], ["Sr", 0.702, 0.1611, 0.7707], ["O", 0.7528, 0.1363, 0.8646], ["O", 0.0393, 0.0315, 0.4286], ["O", 0.2956, 0.1322, 0.7638], ["Sr", 0.3557, 0.1201, 0.9281], ["O", 0.8029, 0.8591, 0.8235], ["Y", 0.43, 0.2682, 0.7557], ["O", 0.4061, 0.7859, 0.7571], ["Sr", 0.3299, 0.1245, 0.5434], ["O", 0.4458, 0.3039, 0.5587], ["Sr", 0.997, 0.8141, 0.8479], ["Sr", 0.3791, 0.7676, 0.6911], ["Sr", 0.8134, 0.8809, 0.4837], ["Sr", 0.9928, 0.1119, 0.6763], ["Y", 0.4991, 0.2403, 0.6125], ["Sr", 0.2982, 0.4422, 0.6814], ["Sr", 0.2412, 0.9813, 0.4581], ["O", 0.3771, 0.887, 0.981], ["Y", 0.0075, 0.4836, 0.842], ["Sr", 0.0157, 0.0917, 0.5452], ["O", 0.6271, 0.7524, 0.5943], ["O", 0.2884, 0.4796, 0.6137], ["Y", 0.3056, 0.4471, 0.5562], ["O", 0.5837, 0.0302, 0.8055], ["O", 0.1805, 0.297, 0.5533], ["O", 0.5072, 0.0235, 0.8932], ["O", 0.6275, 0.1321, 0.9843], ["Sr", 0.1551, 0.6567, 0.9153], ["O", 0.4915, 0.9413, 0.4268], ["O", 0.6373, 0.3997, 0.7618], ["Sr", 0.0296, 0.7996, 0.6798], ["O", 0.6421, 0.1047, 0.6157], ["Y", 0.1154, 0.5813, 0.6135], ["O", 0.9592, 0.2379, 0.4975], ["O", 0.2803, 0.4813, 0.9542], ["O", 0.5207, 0.7219, 0.9532], ["O", 0.7877, 0.5336, 0.6975], ["O", 0.2831, 0.7929, 0.4247], ["O", 0.924, 0.1431, 0.7915], ["Sr", 0.3838, 0.0859, 0.6851], ["Sr", 0.1501, 0.334, 0.9133], ["O", 0.8329, 0.2658, 0.6763], ["O", 0.4014, 0.1175, 0.4802], ["Y", 0.6144, 0.4024, 0.8291], ["Y", 0.7687, 0.2433, 0.4918], ["O", 0.3317, 0.4346, 0.7473], ["O", 0.6701, 0.802, 0.8925], ["O", 0.0051, 0.0055, 0.8759], ["O", 0.7112, 0.7029, 0.4249], ["Y", 0.6113, 0.4056, 0.5423], ["Sr", 0.3372, 0.7165, 0.8234], ["Sr", 0.1717, 0.2653, 0.619], ["O", 0.9784, 0.7911, 0.9583], ["Sr", 0.2117, 0.9298, 0.7512], ["O", 0.7838, 0.4451, 0.5118], ["O", 0.5312, 0.5141, 0.4273], ["O", 0.3909, 0.8211, 0.498], ["Sr", 0.6945, 0.0328, 0.6812], ["O", 0.4811, 0.5562, 0.5464], ["O", 0.3048, 0.7697, 0.8854], ["O", 0.1746, 0.9791, 0.5244]]}, "definitions": "The barrier for holes is the channel's valence edge less the insulator's, and that for electrons is the insulator's conduction edge less the channel's. By our own rule, the glass's valence edge passes over one filled level for every 20 anions, which in oxides usually puts it 0.2 to 0.7 eV under the highest, and with nitrogen can put it further. Its conduction edge passes over up to as many empty levels that are spread over fewer than ten atoms.", "run_times": ["r²SCAN and HSE06 on the channel's crystal in our DFT code (8 atoms): 44 s on 16 vCPUs (Intel Xeon).", "melt, quench and vibrations of the glass with PET-MAD, 6 runs (101 atoms): 1,297 to 1,345 s each on 4 vCPUs (AMD EPYC).", "r²SCAN relaxation of the glass in our DFT code, 6 runs (101 atoms): 209 to 614 s each on 16 vCPUs (AMD EPYC, Intel Xeon).", "levels of the glass in our DFT code, once with HSE06 and twice with dielectric-dependent PBE0, 6 runs (101 atoms): 263 to 509 s each on 16 vCPUs (AMD EPYC, Intel Xeon).", "melt and quench of the insulator on the channel with PET-MAD, 10 runs (233 atoms): 493 to 1,026 s each on 16 vCPUs (AMD EPYC, Intel Xeon).", "r²SCAN relaxation of the stack in our DFT code, 10 runs (233 atoms): 293 to 1,273 s each on 16 vCPUs (AMD EPYC, Intel Xeon)."]}